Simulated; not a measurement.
{"formula": "Mn2Si", "space_group": "Immm", "property": "altermagnetism and spin splitting", "method": {"name": "r²SCAN", "program": "dft", "known_error": "Its classing of a given order agreed with a second analysis for all 137 antiferromagnets in our tests, so it is as sure as the calculated order and structure."}, "notes": ["The remaining notes are on the crystal's structure and ground state.", "r²SCAN can give a metal moments that are too large, or that the real one lacks, and can choose the wrong order.", "r²SCAN's large moments on Mn made several metals' volumes over 5% too large in our tests."], "caution": "The crystal's structure or ground state is in some doubt; see the notes after the results.", "values": {"is_altermagnet": false, "largest_spin_moment_within_a_sphere_μB": 3.05}, "structure": {"cell": {"a": 2.789, "b": 3.578, "c": 7.626}, "sites": [["Mn", "4i", 0, 0, 0.3372], ["Si", "2a", 0, 0, 0]], "relaxed_in": "r²SCAN", "starting_structure": "a calculated one from the Alexandria database"}, "ground_state": {"method": "r²SCAN", "program": "dft", "energy_above_hull_meV_per_atom": 128, "magnetic_order": "antiferromagnetic"}, "notes_on_the_results": {"notes": ["In the calculated order, spins are opposed in all of the Mn–Mn pairs at 2.48 Å and in half at 2.63 Å. The real crystal's pattern can be another.", "It isn't an altermagnet, since a translation takes one spin's atoms to the other's, which makes the two spins' bands the same at every k-point. None of the orders that were searched is one.", "The remaining notes are on the crystal's structure and ground state.", "The crystal's relaxation began in space group C2/m with 6 atoms in the primitive cell, and ended within 0.03 Å of the higher symmetry of space group Immm.", "Another structure of this formula, one built by analogy with a form of Ni₂Si, in space group Pnma, lies 50 meV per atom below the crystal.", "In its magnetic order, a distortion strains the crystal by up to 1.8% and shifts atoms by up to 0.01 Å, which is averaged out in the structure that is given."]}}